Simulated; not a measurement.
{"formula": "Tl2Pb2IrO6", "space_group": "P-1", "property": "band gap", "method": {"name": "HSE06, without phonons or spin–orbit coupling", "program": "dft", "known_error": "In our one test on a magnet of a 4d or 5d metal HSE06's gap was about 2 eV wider than the measured one, and in 44 magnetic insulators of 3d metals it missed by 0.7 eV on average."}, "notes": ["Whether the gap is direct is judged in the zone of the magnetic cell, which is twice as large as the crystal's primitive cell and folds its bands.", "Spin–orbit coupling, which is left out, may narrow or close this gap.", "In our tests on 186 insulators with lead, it took 0.3 eV off the gap in the median, and up to 1.4.", "HSE06 with spin–orbit coupling isn't set up here for magnets.", "The remaining notes are on the crystal's structure and ground state.", "The ground state's two gaps alone don't show whether spin–orbit coupling has inverted the bands.", "Without a U, r²SCAN can turn an insulating oxide or halide with moments into a metal.", "The magnetic orders were compared without spin–orbit coupling, which is strong on Ir, and can change which is lowest.", "r²SCAN can give a metal moments that are too large, or that the real one lacks, and can choose the wrong order."], "caution": "Some of these results are doubtful; see the notes after them.", "structure": {"cell": {"a": 5.587, "b": 6.26, "c": 6.414, "alpha": 95.84, "beta": 113.64, "gamma": 97.83}, "sites": [["Tl", "2i", 0.3492, 0.5668, 0.1991], ["Pb", "2i", 0.3247, 0.864, 0.6876], ["Ir", "1a", 0, 0, 0], ["O", "2i", 0.05, 0.7163, 0.8892], ["O", "2i", 0.2613, 0.9843, 0.3015], ["O", "2i", 0.297, 0.1394, 0.9375]], "relaxed_in": "r²SCAN", "starting_structure": "a calculated one from the Alexandria database"}, "values": {"band_gap_eV": 0.67, "gap_type": "indirect, but nearly direct", "least_direct_gap_eV": 0.68, "band_gap_with_spin_orbit_eV": null}, "ground_state": {"method": "r²SCAN", "program": "dft", "energy_above_hull_meV_per_atom": 92, "band_gap_eV": 0.0, "band_gap_with_spin_orbit_eV": 0.06, "magnetic_order": "antiferromagnetic"}, "notes_on_the_results": {"notes": ["HSE06 can hold up moments and open a false gap in a compound of a 4d or 5d metal that is really a metal, as many ruthenates and molybdates are.", "The structure was relaxed as a metal's, since r²SCAN leaves it no gap.", "The remaining notes are on the crystal's structure and ground state.", "The crystal's relaxation began in space group C2/m with 11 atoms in the primitive cell, and didn't keep that symmetry.", "Against the structure on which the magnetic orders were first compared, the lowest one's relaxation strains the crystal by up to 15.5% and shifts atoms by up to 0.88 Å."]}, "run_times": {"this_property": ["HSE06 single point with band energies, 3 runs (22 atoms, 60 k-points, spin-polarised): from 97 s to 3.6 min (both of those: bands at 6 k-points) on 32 vCPUs (Intel Xeon), summing to 7.7 min.", "PBEsol+U single point, 5 runs (22 atoms, 8 k-points, spin-polarised): 10 to 20 s each on 4 vCPUs (Intel Xeon), summing to 74 s.", "PBEsol+U search for the lowest filling of the orbitals (22 atoms, 8 k-points, spin-polarised, light settings): 49 s on 4 vCPUs (Intel Xeon).", "Together these used 4.2 vCPU-hours."]}}